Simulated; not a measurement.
{"formula": "C12H12BiBr3N2", "space_group": "P-1", "property": "refractive index and optical absorption", "method": {"name": "r²SCAN+rVV10 by independent particles, moved to HSE06's gap, without excitons, local fields, phonons or spin–orbit coupling", "program": "dft", "known_error": "In our tests on 54 crystals with direct gaps over 1.2 eV, it missed the refractive index measured below the gap by 3% on average, while Abbe numbers were about a quarter too high, and absorption near the edge was often only half the measured."}, "notes": ["Local fields would lower the index and the absorption most for light polarised perpendicular to its chains. If p, d or f levels of Bi form a band edge, spin–orbit coupling mixes them, which can brighten a weak or forbidden transition, though not one that parity forbids, and can shrink the spread between polarisations.", "The onsets share the error of HSE06's gap. In our tests on 56 compounds of Tl, Pb or Bi, HSE06 without spin–orbit coupling missed the measured gap by 0.5 eV on average, and was usually too wide.", "Coordinates of k are in the reciprocal axes of the conventional cell.", "The remaining notes are on the crystal's structure and ground state.", "Without spin–orbit coupling, the gap in r²SCAN+rVV10 of a compound of Pb, Bi or Po can be far wider than the real one, as it is in PbTe and Bi₂Te₃.", "With spin–orbit coupling a gap in r²SCAN+rVV10 is usually too narrow, so it needn't be nearer the real one than the gap without."], "caution": "Some of these results are doubtful; see the notes after them.", "values": {"refractive_index_at_long_wavelengths": 1.9, "electronic_permittivity": 3.62, "refractive_index_at_589_nm": 1.97, "refractive_index_at_589_nm_by_polarisation": {"at 33° from c": 1.85, "at 37° from b": 1.96, "at 51° from a": 2.08}, "birefringence_at_long_wavelengths": 0.206, "birefringence_at_589_nm": 0.225, "abbe_number": 19, "onset_of_direct_absorption_at_1_per_μm_eV": 4.08, "onset_above_band_gap_eV": 0.13, "onset_of_direct_absorption_at_10_per_μm_eV": 4.65, "direct_absorption_at_589_nm_per_μm": 0, "efficiency_of_an_ideal_solar_cell_0.5_μm_thick_by_direct_absorption_percent": 0.0}, "structure": {"cell": {"a": 8.874, "b": 9.494, "c": 10.401, "alpha": 69.46, "beta": 69.43, "gamma": 78.55}, "sites": [["N", "2i", 0.1137, 0.1395, 0.2051], ["N", "2i", 0.2567, 0.2337, 0.7401], ["H", "2i", 0.0208, 0.6746, 0.888], ["H", "2i", 0.1097, 0.4191, 0.6636], ["H", "2i", 0.1582, 0.5108, 0.0894], ["H", "2i", 0.2568, 0.9672, 0.3038], ["H", "2i", 0.2866, 0.5034, 0.367], ["H", "2i", 0.2942, 0.6061, 0.6233], ["H", "2i", 0.3835, 0.7652, 0.2214], ["H", "2i", 0.4135, 0.5539, 0.1022], ["H", "2i", 0.4173, 0.062, 0.8149], ["H", "2i", 0.4318, 0.348, 0.3986], ["H", "2i", 0.4485, 0.1361, 0.2862], ["H", "2i", 0.4425, 0.6021, 0.8661], ["C", "2i", 0.0857, 0.2886, 0.1478], ["C", "2i", 0.1857, 0.3907, 0.1353], ["C", "2i", 0.2226, 0.3828, 0.6891], ["C", "2i", 0.242, 0.088, 0.2531], ["C", "2i", 0.3208, 0.338, 0.1837], ["C", "2i", 0.3267, 0.4864, 0.6659], ["C", "2i", 0.3476, 0.1828, 0.2437], ["C", "2i", 0.3956, 0.1834, 0.7718], ["C", "2i", 0.4106, 0.4585, 0.3237], ["C", "2i", 0.4325, 0.4421, 0.1757], ["C", "2i", 0.4731, 0.4354, 0.6957], ["C", "2i", 0.5055, 0.2798, 0.7516], ["Bi", "2i", 0.0721, 0.046, 0.7658], ["Br", "2i", 0.029, 0.7432, 0.4505], ["Br", "2i", 0.1912, 0.83, 0.0123], ["Br", "2i", 0.3086, 0.9058, 0.5939]], "relaxed_in": "r²SCAN+rVV10", "starting_structure": "a measured one from the Crystallography Open Database"}, "ground_state": {"method": "r²SCAN+rVV10", "program": "dft", "energy_above_hull_meV_per_atom": 172, "magnetic_order": "none"}, "notes_on_the_results": {"notes": ["Every transition is moved up by 0.69 eV, which makes the least direct gap 3.94 eV, as in HSE06. That is also its band gap.", "The transition across r²SCAN+rVV10's least direct gap, at the zone-boundary point k = (0.5, 0.5, 0), is forbidden or nearly so: its Kane energy 2|p|²/m is under 0.01 eV. The first transition at that point whose mean Kane energy is 1 eV or more lies 0.75 eV higher.", "Some polarisation reaches 1 per μm at 4.05 eV, and at 4.64 eV all of them do, a spread of 0.59 eV. The first polarisation lies at 54° from c and the last at 36° from b, 89° apart.", "Up to 11 eV, the mean ε₂, smoothed by 0.1 eV, has peaks of 6.6 at 5.6 eV and 6.7 at 6.3 eV.", "Spin–orbit coupling, which is left out, narrows the least direct gap by 0.44 eV, and may move the onsets by as much."]}, "run_times": {"this_property": ["HSE06 single point with band energies (60 atoms, 8 k-points, bands at 4 k-points): 31 s on 32 vCPUs (AMD EPYC).", "r²SCAN+rVV10 single point with independent-particle optics (60 atoms, 36 k-points, 274 bands, k·p interpolation between the k-points): 82 s on 16 vCPUs (AMD EPYC).", "r²SCAN+rVV10 single point with independent-particle optics (60 atoms, 36 k-points, 1 k-point for the optics, 91 empty bands): 43 s on 16 vCPUs (AMD EPYC).", "Together these used 50 vCPU-minutes."]}}